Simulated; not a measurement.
{"material": "amorphous Y₂O₃", "defect": "interstitial Na", "method": "These results are calculated by density functional theory, in the hybrid HSE06 unless a key names another functional. The film is modelled by 6 periodic cells, with no surface, which were chosen from 12 for a low energy and a wide gap. First the learned potential PET-MAD-S 1.6 quenched them from the melt at about 600 K/ps, with springs to keep hot anions from pairing. r²SCAN then aged each by keeping whichever of over 100 local disturbances lowered it, and r²SCAN+rVV10 relaxed it to zero stress. Plain r²SCAN then relaxed its atoms once more. Each site is a random hollow of a cell. The film only relaxes about the defect, and isn't melted or annealed with it, so an impurity that was there during growth may be bonded otherwise. The search can move the defect by a bond or more, and to another place at each charge. Our plane-wave PAW DFT code relaxed each charge at fixed volume and spin, first in r²SCAN (500 eV) from distorted starts and from the neighbouring charges' structures, and then in HSE06 (450 eV) from the best of those, at the k-point (¼, ¼, ¼), with Γ too for the band edges. Spin–orbit coupling and zero-point motion are left out. Charged cells have Kumagai and Oba's correction, and vertical levels that of Gake et al., both in our own code, with the film's dielectric constants from perturbation theory in r²SCAN, at Γ in one to three of its cells.", "known_error": "In our tests, mostly on vacancies, H and main-group guests in oxides and nitrides, a site's thermodynamic level in HSE06 moved by 0.05 eV in VASP at the same structures (root mean square), by 0.2 in a cell four times as large, and by 0.2 with 60% more starts, which moved a mean of six sites by 0.1. Most hardly moved, and a few by 1 eV or more. Those starts moved HSE06's vertical levels by 0.4 eV, and formation energies in both HSE06 and r²SCAN by 0.2, apart from two sites in Si₃N₄. Where we compared them, HSE06's gaps of such cells lay from about 1.5 eV under measured ones (SiO₂ and AlN) to about 1 over (Nb₂O₅), so whether a level near an edge is in a real film's gap isn't settled.", "check_against_measurements": "In HSE06, eleven vertical levels in amorphous oxides were 0.9 eV from measured absorption, photoemission and detrapping energies (root mean square), which misses our bar of 0.6, though an absorption also has the attraction that these leave out. The error in a change was 1.2 eV, against 2.1 for predicting none. HSE06's thermodynamic levels in two silicate glasses failed against redox potentials in melts: under 80% of pairs were in order, and changes were worse than predicting none. A melt compensates each charge and these cells don't, and the errors follow the defect's charge, by about 1 eV for each unit.", "definitions": "A level is the Fermi level at which two relaxed charges are equal in energy, whatever barrier lies between them. A vertical level keeps the atoms of its first charge, and has no attraction between electron and hole. Each method's edges are its own highest filled and lowest empty levels of the same cell with nothing added. They can be tail states, and they and the film's own traps can lie on the miscoordinated atoms that a fast quench leaves. U is the level at which a charge gains an electron less that at which it loses one. It is given only at sites where every carrier is on or beside the defect, and the spin on the Na changes in both steps with no bond between anions made or broken, so its mean needn't be the difference of the mean levels. A carrier counts as spread if under about half of it lies in a sphere of 15 atoms' volume. So small a cell can't hold a shallow, hydrogen-like state. A state with no unpaired electron is spin-restricted. Each method has its own state of each charge, which is the lowest that it found, except that one with a spread carrier has to be 0.7 eV lower to count, and one with a carrier trapped elsewhere 0.5 eV. Charges that weren't tried can be lower, as the film itself can trap further carriers. A bond is any contact within 0.45 Å of the covalent radii's sum that no third atom bridges at over 80°. Formation energies have the Fermi level at the method's own valence edge, and exchange atoms with bcc Na. They leave out what the glass itself gained, where undoing the defect shows a gain. If the Na held all the change, its formal valence would be the charge. An atom's spin or share is that in its Voronoi cell.", "charges_tried": ["+1", "0"], "site": "3 of 6", "place_angstrom": [5.14, 3.42, 1.75], "the_host_cells_atoms_by_number_of_bonds_in_r2scan": {"O": {"3": 8, "4": 50, "5": 5}, "Y": {"5": 8, "6": 29, "7": 5}}, "structure_before_relaxing_made_from_the_r2scan_host": {"lattice_angstrom": [[11.461, 0.265, 0.094], [0.265, 11.883, 0.125], [0.094, 0.125, 11.383]], "positions_angstrom": {"O1": [6.71, 1.31, 3.44], "O2": [4.58, 6.41, 10.09], "O3": [4.72, 5.18, 1.33], "O4": [3.62, 2.58, 8.12], "O5": [1.41, 2.02, 0.9], "O6": [9.84, 6.15, 3.15], "O7": [6.94, 0.76, 10.71], "O8": [3.59, 11.79, 5.67], "O9": [6.37, 10.37, 5.08], "O10": [2.15, 11.18, 8.25], "O11": [0.48, 10.54, 5.51], "O12": [2.15, 4.86, 11.24], "O13": [4.15, 1.92, 2.2], "O14": [1.6, 4.61, 2.91], "O15": [4.21, 11.12, 2.87], "O16": [2.88, 2.6, 5.21], "O17": [5.67, 2.54, 5.7], "O18": [8.7, 9.06, 3.64], "O19": [7.42, 6.36, 9.62], "O20": [11.04, 9.71, 8.73], "O21": [11.28, 8.02, 6.42], "O22": [7.31, 3.06, 0.83], "O23": [10.63, 5.05, 0.71], "O24": [3.86, 7.91, 2.62], "O25": [1.41, 9.98, 10.68], "O26": [9.98, 2.4, 0.68], "O27": [8.78, 3.75, 6.61], "O28": [8.49, 0.6, 5.7], "O29": [8.32, 6.71, 6.5], "O30": [1.1, 4.23, 8.65], "O31": [-0.27, 1.74, 9.38], "O32": [0.36, 8.18, 3.08], "O33": [2.91, 9.12, 5.62], "O34": [4.68, 5.31, 4.42], "O35": [1.42, 7.47, 0.61], "O36": [7.16, 11.08, 1.8], "O37": [1.02, 0.93, 3.74], "O38": [6.87, 3.22, 9.31], "O39": [7.2, 8.75, 0.53], "O40": [5.21, 5.1, 7.82], "O41": [10.17, 2.69, 3.69], "O42": [10.24, 11.42, 3.48], "O43": [10.7, 6.84, 9.01], "O44": [4.76, 9.11, 8.6], "O45": [5.89, 11.78, 7.91], "O46": [9.0, 0.25, 9.08], "O47": [8.81, 9.64, 6.3], "O48": [10.35, 11.24, 0.39], "O49": [10.15, 7.96, 0.41], "O50": [6.57, 7.58, 3.22], "O51": [7.8, 4.4, 3.88], "O52": [0.31, 1.78, 6.39], "O53": [4.58, 9.03, 11.45], "O54": [4.51, 3.21, 10.85], "O55": [9.44, 4.22, 9.52], "O56": [1.48, 11.01, 1.97], "O57": [2.05, 7.65, 8.48], "O58": [11.37, 4.82, 5.98], "O59": [4.24, 12.1, 10.81], "O60": [2.87, 5.96, 6.44], "O61": [7.75, 5.72, 1.06], "O62": [5.25, 7.91, 6.1], "O63": [7.92, 9.5, 9.15], "Y64": [11.04, 1.03, 2.0], "Y65": [9.46, 8.31, 7.87], "Y66": [5.46, 9.4, 2.04], "Y67": [8.03, 11.24, 3.84], "Y68": [7.23, 8.31, 5.23], "Y69": [8.01, 11.31, 7.62], "Y70": [7.66, 2.53, 5.04], "Y71": [4.81, 10.2, 6.58], "Y72": [10.77, 3.45, 7.81], "Y73": [10.59, 9.27, 4.7], "Y74": [9.08, 3.98, 2.0], "Y75": [9.42, 5.37, 5.15], "Y76": [1.3, 9.39, 7.14], "Y77": [3.5, 6.97, 0.63], "Y78": [10.61, 0.78, 5.13], "Y79": [6.14, 5.49, 2.93], "Y80": [0.55, 7.94, 10.06], "Y81": [7.42, 4.87, 7.98], "Y82": [0.34, 3.37, 10.84], "Y83": [11.73, 9.68, 1.36], "Y84": [3.05, 3.69, 1.46], "Y85": [4.22, 4.07, 6.13], "Y86": [2.85, 0.4, 1.17], "Y87": [11.43, 11.69, 9.73], "Y88": [4.18, 7.09, 7.9], "Y89": [8.35, 10.78, 11.15], "Y90": [3.31, 4.37, 9.44], "Y91": [0.86, 6.01, 7.26], "Y92": [8.53, 7.68, 1.98], "Y93": [6.23, 4.71, 11.03], "Y94": [2.33, 1.22, 7.0], "Y95": [0.31, 6.13, 2.0], "Y96": [6.3, 8.26, 10.08], "Y97": [3.45, 10.3, 9.93], "Y98": [6.14, 1.29, 1.32], "Y99": [5.28, 1.55, 9.31], "Y100": [0.92, 3.1, 4.39], "Y101": [3.65, 7.23, 4.65], "Y102": [4.55, 1.22, 4.29], "Y103": [9.39, 6.13, 10.63], "Y104": [8.68, 2.21, 10.31], "Y105": [2.3, 10.75, 4.1], "Na106": [5.14, 3.42, 1.75]}}, "gap_in_hse06_ev": 5.29, "gap_in_r2scan_ev": 4.3, "levels": [{"charges": "+1/0", "above_valence_edge_in_hse06_ev": 4.78, "below_conduction_edge_in_hse06_ev": 0.51, "above_valence_edge_in_r2scan_ev": 4.0, "notes_on_hse06": ["Here a carrier lies mainly on the film's atoms beyond the defect's first neighbours at charge 0, in a trap that the film has anyway or that the defect made."]}], "states_in_hse06": [{"charge": "+1", "unpaired_electrons": 0, "lowest_of_the_charges_tried_at_fermi_levels": "below 4.78 eV", "formation_energy_in_r2scan_ev": -1.97, "correction_included_in_hse06_ev": 0.16, "bonds_of_the_added_Na": "O at 2.30, O at 2.35, O at 2.39, O at 2.40, O at 2.44, O at 2.62 Å", "unpaired_electrons_tried_in_either_method": [0], "starts": {"HSE06": 1, "r²SCAN": 7}, "largest_force_ev_per_angstrom": 0.032, "relaxed_positions_of_atoms_that_moved_over_0.15_angstrom": {"O9": [6.41, 10.51, 5.2], "O17": [5.67, 2.58, 5.47], "O24": [4.16, 7.59, 2.56], "O41": [10.0, 2.87, 3.86], "O50": [6.69, 7.91, 3.21], "O51": [7.6, 4.51, 3.8], "O59": [4.33, 12.03, 10.91], "Y79": [6.04, 5.95, 2.83], "Y102": [4.61, 1.03, 4.32], "Na106": [5.61, 3.41, 3.19]}}, {"charge": "0", "unpaired_electrons": 1, "carriers": "some trapped elsewhere in the film", "lowest_of_the_charges_tried_at_fermi_levels": "above 4.78 eV", "formation_energy_in_r2scan_ev": 2.04, "bonds_of_the_added_Na": "O at 2.32, O at 2.35, O at 2.38, O at 2.38, O at 2.43, O at 2.57 Å", "atoms_with_most_spin": [{"atom": "Y90", "spin": 0.36, "from_the_added_atom_angstrom": 5.8, "bonds": "O at 2.19, O at 2.20, O at 2.23, O at 2.29, O at 2.84, Y at 3.32 Å"}, {"atom": "Y88", "spin": 0.19, "from_the_added_atom_angstrom": 6.1, "bonds": "O at 2.20, O at 2.26, O at 2.30, O at 2.33, O at 2.38, O at 2.40, Y at 3.32 Å"}], "other_minima": [{"uncorrected_energy_over_this_in_hse06_ev": 0.1, "unpaired_electrons": 1}], "unpaired_electrons_tried_in_either_method": [1], "starts": {"HSE06": 2, "r²SCAN": 11}, "largest_force_ev_per_angstrom": 0.029, "relaxed_positions_of_atoms_that_moved_over_0.15_angstrom": {"O2": [4.88, 6.35, 10.14], "O3": [4.69, 5.01, 1.38], "O9": [6.41, 10.5, 5.2], "O17": [5.65, 2.59, 5.47], "O19": [7.79, 6.72, 9.27], "O24": [4.19, 7.57, 2.52], "O29": [8.4, 6.74, 6.37], "O30": [1.05, 4.09, 8.69], "O31": [-0.41, 1.74, 9.44], "O37": [0.87, 1.01, 3.71], "O40": [5.39, 5.15, 7.61], "O41": [9.99, 2.97, 3.93], "O42": [10.18, 11.6, 3.46], "O50": [6.7, 7.9, 3.19], "O51": [7.59, 4.5, 3.78], "O57": [2.12, 7.81, 8.47], "O60": [2.87, 6.02, 6.28], "Y77": [3.56, 6.86, 0.54], "Y79": [6.04, 5.95, 2.81], "Y90": [3.15, 4.2, 9.44], "Y93": [6.14, 4.56, 11.07], "Y102": [4.6, 1.05, 4.33], "Na106": [5.59, 3.41, 3.19]}}]}